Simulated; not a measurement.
{"formula": "Cd4Te2SeS", "space_group": "I-42m", "property": "point defect", "of": {"defect": "Li on Cd's site"}, "method": {"name": "r²SCAN+rVV10 supercell at one k-point, searched from several starting structures in PBEsol, corrected for its size, and set against HSE06's band edges", "program": "VASP 6.6.1, with our DFT code for the band edges and the permittivity, and pydefect 0.10.1 for the correction", "known_error": "Twenty-four acceptors' levels were 0.26 eV from measured ones on average, and mostly too deep; formation energies were 0.5 eV off for Schottky and Frenkel pairs, nearly all in halides, and a like calculation of neutral oxygen vacancies was 0.8 eV off."}, "notes": ["Charges from +1 to −1 were calculated, in a supercell of 48 atoms whose images lie 11.7 Å apart. There, at one mean-value k-point, away from Γ, VASP relaxed ten defect structures with PBEsol, and then, with r²SCAN+rVV10, the best at each charge that the defect held. A relaxation stops, often at its first step in the second functional, once it is predicted to gain under 4 meV more in the first or 8 meV in the second, and that gain is counted. One that runs out of steps may have up to 50 meV left. The size correction (after Kumagai and Oba) uses a static permittivity of 10.2 to 10.3 by axis.", "Only the nearest neighbours are listed, so longer bonds may be left out.", "The remaining notes are on the crystal's structure and ground state.", "Without spin–orbit coupling, a narrow gap in r²SCAN+rVV10 of a compound of Sb, Te, Hg or Tl can be too wide as well as too narrow.", "With spin–orbit coupling a gap in r²SCAN+rVV10 is usually too narrow, so it needn't be nearer the real one than the gap without."], "caution": "Some of these results are doubtful; see the notes after them.", "structure": {"cell": {"a": 6.262, "c": 12.422}, "sites": [["Cd", "8i", 0.2426, 0.2426, 0.3871], ["Te", "4d", 0, 0.5, 0.25], ["Se", "2a", 0, 0, 0], ["S", "2b", 0, 0, 0.5]], "relaxed_in": "r²SCAN+rVV10", "starting_structure": "a calculated one from the Alexandria database"}, "values": {"host_band_gap_eV": 1.38, "stable_charges": [0, -1], "transition_levels": [{"charges": "0/-1", "above_valence_band_eV": 0.07, "below_conduction_band_eV": 1.31, "kind": "shallow acceptor"}], "formation_energy_with_fermi_level_at_valence_band_top_eV": {"0": 1.13, "-1": 1.2}, "formation_energy_with_fermi_level_in_mid_gap_eV": 0.51, "growth_for_these_energies": {"favours_the_defect": "most", "chemical_potentials_from_elements_at_0_K_eV": {"Li": -2.0, "Cd": -1.03}, "in_equilibrium_with": ["the phases into which the crystal would decompose, in its place", "elemental Te", "solid CdS from the Materials Project", "solid CdTe from the Materials Project", "solid Li₂S from the Materials Project"]}}, "ground_state": {"method": "r²SCAN+rVV10", "program": "our DFT code", "energy_above_hull_meV_per_atom": 26, "magnetic_order": "none"}, "notes_on_the_results": {"notes": ["Aligned by the mean electrostatic potential, HSE06's valence-band top lies 0.25 eV below r²SCAN+rVV10's, and its conduction-band bottom 0.22 eV above r²SCAN+rVV10's, whose gap is 0.91 eV with the supercell's settings. These values leave out spin–orbit coupling, which narrows the ground state's gap by 0.21 eV. Unless it is said below, a deep level stays put while those edges move, so its depth changes by that edge's shift.", "The level (0/−1) is shallow: no deeper state of its hole was found by a search that began in PBEsol, and a hydrogen-like model with a calculated band mass of 0.55 free-electron masses binds it by roughly 0.071 eV.", "At a charge of −1, it has 1 S at 2.43 Å, 1 Se at 2.59 Å and 2 Te at 2.74 Å, where Cd had 1 S at 2.57 Å, 1 Se at 2.68 Å and 2 Te at 2.79 Å.", "These energies put the crystal 26 meV per atom above its competing phases of other formulas, which is within the functional's error, so it is taken as level with them, which narrows the chemical potentials' range or fixes them.", "With the Fermi level at the valence-band top, the formation energy is 3.99 eV at a charge of +1. By these runs that charge is never stable, and in a larger cell the defect may not keep it.", "With the Fermi level less than 0.18 eV below the conduction-band bottom its energy is below zero, so it would form until it had pushed the Fermi level back."]}, "run_times": {"this_property": ["Our DFT code, r²SCAN single point, 2 runs (8 atoms): 8 s (36 k-points) and 11 s (147 k-points) on 4 vCPUs (Intel Xeon).", "Our DFT code, r²SCAN single point with band energies, 3 runs (8 atoms): from 9 s (5×5×5 k-mesh, bands at 3 k-points) to 32 s (5×5×5 k-mesh, bands at 61 k-points) on 4 vCPUs (Intel Xeon), summing to 52 s.", "Our DFT code, HSE06 single point with band energies (8 atoms, 75 k-points, bands at 1 k-point): 85 s on 16 vCPUs (Intel Xeon).", "Our DFT code, r²SCAN DFPT Γ-point phonons, permittivity and Born charges with their ground state (8 atoms, 5×5×5 k-mesh, 9×9×9 k-mesh for the density and further k-points of its own for the field's response): 3.0 min on 4 vCPUs (Intel Xeon 6975P-C).", "pydefect, finite-size charge corrections, 9 runs: 2 to 3 s each on 4 vCPUs (AMD EPYC), summing to 20 s.", "Its runs, timed or not, include those on the perfect crystal, and any on an element, but not those behind its hull of competing phases."]}}